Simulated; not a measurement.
{"formula": "Cs2SbI5", "space_group": "I4mm", "property": "band gap", "method": {"name": "HSE06, without phonons or spin–orbit coupling, but for the values that name the coupling", "program": "dft", "known_error": "In our tests on 31 oxides and halides of Zn, Cd, Ga, In, Ge, Sn or Sb, HSE06's gap was nearly always narrower than the measured one, by 0.55 eV on average."}, "notes": ["The change that spin–orbit coupling makes to the gap is from HSE06 made self-consistent with it.", "Coordinates of k are in the reciprocal axes of the conventional cell."], "structure": {"cell": {"a": 8.641, "c": 10.438}, "sites": [["Cs", "4b", 0, 0.5, 0], ["Sb", "2a", 0, 0, 0.2492], ["I", "2a", 0, 0, 0.9869], ["I", "8c", 0.2474, 0.2474, 0.2494]], "relaxed_in": "r²SCAN+rVV10", "starting_structure": "a calculated one from the Alexandria database"}, "values": {"band_gap_eV": 2.63, "gap_type": "indirect", "valence_top_at": "zone-boundary point k = (0.5, 0.5, 0.5)", "conduction_bottom_at": "zone-boundary point k = (0.5, 0, 0.5)", "least_direct_gap_eV": 2.9, "least_direct_gap_at": "zone-boundary point k = (0.5, 0, 0.5)", "band_gap_with_spin_orbit_eV": 2.46, "least_direct_gap_with_spin_orbit_eV": 2.68}, "ground_state": {"method": "r²SCAN+rVV10", "program": "dft", "energy_above_hull_meV_per_atom": 43, "band_gap_eV": 2.18, "band_gap_with_spin_orbit_eV": 2.02, "magnetic_order": "none"}, "run_times": {"this_property": ["HSE06 single point with band energies, 2 runs (8 atoms): 17 s (2×2×2 k-mesh, bands at 3 k-points) and 28 s (3×3×3 k-mesh, bands at 4 k-points) on 16 vCPUs (Intel Xeon).", "HSE06+SOC single point with band energies (8 atoms, 2×2×2 k-mesh, bands at 3 k-points): 3.2 min on 16 vCPUs (Intel Xeon).", "Together these used 64 vCPU-minutes."]}}